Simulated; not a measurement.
{"formula": "Fe2ZrIn", "space_group": "Pmma", "property": "magnetic ground state among collinear orders", "method": {"name": "r²SCAN", "program": "dft", "known_error": "On metals of V to Ni other than oxides and halides in our tests, it told rightly whether a magnet has a net moment or is an antiferromagnet in 82 of 96, made strong magnets' net moments 14% too large on average, and gave moments to 13 of 22 that have no magnetic order. Its competing phases and elements may have used any of our builds. Put on one zero, their energies agreed within 0.13 meV per atom in nine of ten, but about one magnetic run in fifty ended in another state."}, "notes": ["The moments are spins alone, and a site's is that within a sphere whose radius is about 0.4 of its atom's shortest bond.", "A label such as Fe1 counts that element's sites, in the structure's order.", "r²SCAN puts the magnetic metals Cr, Fe and Co too low in energy beside many of their compounds, so one that has been made can seem unstable, most of all where that element is among its competing phases.", "Plain r²SCAN's moments in the antiferromagnetic metals that we tested were about right where the measured ones are large, but 1 to 2 μB too high where those are about 2 μB or less. Plain r²SCAN also gives moments, small or large, to many metals that have no magnetic order."], "caution": "Some of these results are doubtful; see the notes after them.", "structure": {"cell": {"a": 4.937, "b": 3.962, "c": 6.968}, "sites": [["Fe", "2a", 0, 0, 0], ["Fe", "2f", 0.25, 0.5, 0.0956], ["Zr", "2f", 0.25, 0.5, 0.72], ["In", "2e", 0.25, 0, 0.363]], "relaxed_in": "r²SCAN", "starting_structure": "a calculated one from the Alexandria database"}, "values": {"magnetic_order": "antiferromagnetic", "kind_of_order_is_decided_in_this_method": true, "net_moment_μB_per_formula_unit": 0.0, "site_moments_μB": {"Fe1": [2.55, -2.55], "Fe2": [2.4, -2.4], "Zr": [0.38, -0.38]}, "list_of_orders": [{"order": "the ground state's order (spins opposed in none of the Fe1–Fe2 pairs at 2.42 Å, none of the Fe1–Fe1 pairs at 2.46 Å and all of the Fe2–Fe2 pairs at 6.19 Å)", "energy_meV_per_magnetic_atom": -4.0}, {"order": "parallel spins", "energy_meV_per_magnetic_atom": 0}, {"order": "spins opposed in 1/4 of the Fe1–Fe2 pairs at 2.42 Å, half of the Fe1–Fe1 pairs at 2.46 Å and half of the Fe2–Fe2 pairs at 6.19 Å", "energy_meV_per_magnetic_atom": 146}, {"order": "spins opposed in all of the Fe1–Fe2 pairs at 2.42 Å, none of the Fe1–Fe1 pairs at 2.46 Å and all of the Fe2–Fe2 pairs at 6.19 Å", "energy_meV_per_magnetic_atom": 377}]}, "ground_state": {"method": "r²SCAN", "program": "dft", "energy_above_hull_meV_per_atom": 75}, "notes_on_the_results": {"notes": ["By their coarse meshes of k-points, the list's energies can be several meV off.", "Spins are parallel out to 6.11 Å, and opposed in all of the Fe2–Fe2 pairs at 6.15 Å and in none of the Fe1–Fe1 pairs at 6.33 Å.", "This is the lowest state found from 26 collinear starts. The list's distances and energies, per Fe, are from rougher runs with fewer k-points, on the structure relaxed from parallel spins. With the two compared states relaxed and with the full k-points, this state lies 4.1 meV per Fe below parallel spins. The list leaves out further states, from +170 up."]}}